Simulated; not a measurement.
{"formula": "Rb2U3PuO12", "space_group": "R-3m", "property": "refractive index and optical absorption", "method": {"name": "r²SCAN by independent particles, moved to HSE06's gap, without excitons, local fields, phonons or spin–orbit coupling", "program": "dft", "known_error": "We have no test on magnets, and in our tests on 54 other crystals with direct gaps over 1.2 eV, it missed the refractive index measured below the gap by 3% on average."}, "notes": ["Spin–orbit coupling, which is left out, splits a partly filled f shell, and may change the gap and this spectrum markedly.", "The onsets share the error of HSE06's gap. We have no test on such magnets, and in our tests on four magnetic dioxides of actinides HSE06 missed the measured gap by 0.3 eV on average.", "The remaining notes are on the crystal's structure and ground state.", "A partly filled 5f shell has several states in r²SCAN, and a calculation can end in one that is up to 0.1 eV per atom above the lowest, with another gap and another ranking of the magnetic orders.", "r²SCAN puts the filled 5f levels of plutonium too high and the empty ones too low, so the real gap may be much wider than r²SCAN's, as it was by 1.5 to 2 eV in our tests of three dioxides.", "The ground state's two gaps alone don't show whether spin–orbit coupling has inverted the bands.", "With spin–orbit coupling a gap in r²SCAN is usually too narrow, unless the bands are inverted, so it needn't be nearer the real one than the gap without.", "r²SCAN can choose the wrong magnetic order, or give one to a crystal that really has none."], "caution": "Some of these results are doubtful; see the notes after them.", "structure": {"cell": {"a": 7.989, "c": 19.238}, "sites": [["Rb", "6c", 0, 0, 0.3414], ["U", "9d", 0.5, 0, 0.5], ["Pu", "3a", 0, 0, 0], ["O", "18h", 0.1229, 0.8771, 0.1883], ["O", "18h", 0.1323, 0.8677, 0.9349]], "relaxed_in": "r²SCAN", "starting_structure": "a calculated one from the Alexandria database"}, "values": {"refractive_index_at_long_wavelengths": 1.92, "electronic_permittivity": 3.7, "refractive_index_at_589_nm": 1.98, "refractive_index_at_589_nm_by_polarisation": {"across c": 1.96, "along c": 2.02}, "birefringence_at_long_wavelengths": 0.054, "birefringence_at_589_nm": 0.059, "abbe_number": 23, "onset_of_direct_absorption_at_1_per_μm_eV": 3.3, "onset_above_band_gap_eV": 0.09, "onset_of_direct_absorption_at_10_per_μm_eV": 4.76, "direct_absorption_at_589_nm_per_μm": 0, "efficiency_of_an_ideal_solar_cell_0.5_μm_thick_by_direct_absorption_percent": 1.2}, "ground_state": {"method": "r²SCAN", "program": "dft", "energy_above_hull_meV_per_atom": 68, "magnetic_order": "ferromagnetic", "kind_of_order_is_decided_in_this_method": false}, "notes_on_the_results": {"notes": ["Every transition is moved up by 2.18 eV, which makes the least direct gap 3.30 eV, as in HSE06. The band gap in HSE06 is 3.21 eV, and without phonons nothing is absorbed between the two.", "The transition across r²SCAN's least direct gap, at Γ, is forbidden or nearly so: its Kane energy 2|p|²/m is under 0.01 eV. The first transition at that point whose mean Kane energy is 1 eV or more lies 2.28 eV higher.", "Some polarisation reaches 1 per μm at 3.30 eV, but from 3.41 to 3.62 eV none does, and only at 3.65 eV do they all. By axis, it is first reached at 3.65 eV across c and 3.30 eV along c. In between, the strongest absorption falls back to 0.17 per μm, at 3.52 eV.", "Up to 10 eV, the mean ε₂, smoothed by 0.1 eV, has peaks of 4.3 at 5.4 eV, 3.7 at 8.0 eV and 3.9 at 9.0 eV.", "The shift exceeds the gap that it corrects, so the strength of the absorption near the edge is uncertain. Where that absorption is strong, the index is uncertain too, even at long wavelengths. In a magnet one shift for all transitions is crude, and those within an ion's own shell, which colour many such crystals, are missing. With uranium and Pu, spin–orbit coupling could lower the edge by anything from almost nothing to about 1.2 eV, and no value from this spectrum is corrected for that. If p, d or f levels of uranium and Pu form a band edge, spin–orbit coupling mixes them, which can brighten a weak or forbidden transition, though not one that parity forbids, and can shrink the spread between polarisations. r²SCAN misplaces the f levels of uranium and Pu, so the transitions from or to them are unreliable.", "A weaker band lies below the main absorption, and the onset at 1 per μm may be either's.", "The remaining notes are on the crystal's structure and ground state.", "The ground state's moments on plutonium are the spins alone, without the orbital moments that spin–orbit coupling brings. The real moments on plutonium, and their order, may be quite different, or they may vanish.", "The magnetic order is undecided, since the lowest states are too close to rank with confidence. The spins lie 7.9 Å or more apart and hardly couple, so they would be paramagnetic at all but the lowest temperatures."]}, "run_times": {"this_property": ["HSE06 single point with band energies, 2 runs (18 atoms, 3×3×3 k-mesh, bands at 3 k-points, spin-polarised): 5.2 to 7.6 min each on 16 vCPUs (Intel Xeon).", "PBEsol+U single point, 2 runs (18 atoms, 2×2×2 k-mesh, spin-polarised): 23 to 26 s each on 4 vCPUs (Intel Xeon).", "PBEsol+U search for the lowest filling of the orbitals (18 atoms, 2×2×2 k-mesh, spin-polarised, light settings): 3.8 min on 4 vCPUs (Intel Xeon).", "r²SCAN single point with independent-particle optics, 2 runs (18 atoms, 128 k-points, spin-polarised): 39 s (1 k-point for the optics, 74 empty bands) and 10 min (117 empty bands, k·p interpolation between the k-points) on 16 vCPUs (Intel Xeon).", "Together these used 6.7 vCPU-hours."]}}